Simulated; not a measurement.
{"property": "adsorption energy", "adsorbate": "AlCl3", "adsorbate_name": "aluminium trichloride", "adsorbate_formula": "AlCl3", "surface": "bare NiO(100)", "series": ["Adsorption of the methylaluminium chlorides on bare NiO(100), changing the number of Cl", "Adsorption of compounds of Al on bare NiO(100), changing the ligands", "Adsorption of AlCl3 on bare oxides, changing the oxide"], "definition": "The energy of the slab with one adsorbate, less those of the relaxed clean slab and the free adsorbate, so that a negative one means binding. It has no zero-point, thermal or spin–orbit term.", "method": "Plane-wave PAW DFT, with a dipole correction and Gaussian smearing of 0.01 eV, extrapolated to none. r²SCAN+rVV10 relaxed the slabs at a cutoff of 570 eV with the Γ point. rev-vdW-DF2, RPBE-D3 and HSE06-D3 are self-consistent single points on those structures, at 510 eV. D3 is the dftd3 library's, with zero damping for RPBE and Becke–Johnson damping for HSE06. The free adsorbate is in a box, at Γ. The DFT code's cutoffs are the middle of a smooth edge, and its single points have its search for lower electronic states. Its runs with the adsorbate are spin-polarised, with a free moment.", "slab": "The slab was cut from the bulk crystal, with 3 planes, of which the lowest is held. Its (111) planes of Ni have opposed moments, and the lattice is cubic, at that state's relaxed volume. Its back is bare and relaxed. Its cell has 48 Ni and 48 O, and one adsorbate on one side, which is 0.73 per nm².", "search": "The learned potential PET-MAD with D3, the learned potential PET-OMat with D3 and another learned potential proposed poses from 288 starts and 96 further moves. DFT took a few steps in 10 trials, and went on to relax 3. The search was for the whole molecule, and didn't look for its reactions, whose products may lie much lower. Starts were put in contact, so a barrier may lie between the gas and a structure here.", "known_errors": "Against 25 measured energies of small molecules on bare MgO, TiO₂ and ZnO, r²SCAN+rVV10 passed our check. It missed them by 0.12 eV on average (20% of their mean), always binding too strongly, and changes between like cases by 0.08 eV (23%). The other methods' errors in the energies were 9% in rev-vdW-DF2, 17% in RPBE-D3, 24% in HSE06-D3 and 19% in ωB97M-V. None of those adsorbates had Al or Cl, so this case counts as unchecked. In 76 adsorptions of molecules on silicon and, less often, its oxide and nitride, mostly weak ones, the mean differences from our values corrected to CCSD(T) were 8% (0.05 eV) for r²SCAN+rVV10, 10% for rev-vdW-DF2, 12% for ωB97M-V, 15% for RPBE-D3 and 17% for HSE06-D3. In 70 random cases, two searches that were at least as thorough as this one differed by over 0.05 eV in five (by up to 1.2 eV, or about 50%), and in a sixth only one of them found a minimum with the molecule whole. So a lower structure is missed in a few per cent or more. In 25 cases, 1.3 to 2 times the area moved the energy by 0.02 eV on average (1%), and 0.19 at most. In 27 cases on nine crystalline faces, a slab half as thick again moved it by 0.01 eV on average (1%) and 0.08 at most, but on rutile TiO₂(110) the thickness moved it by up to 0.3 eV (12%).", "notes": ["No Hubbard U is applied to Ni.", "The energies count from a single molecule, but its vapour can be largely dimers or larger clusters, from which it would bind less strongly."], "adsorption_energy_eV": {"r²SCAN+rVV10": -3.09, "rev-vdW-DF2": -2.72, "RPBE-D3": -2.58, "HSE06-D3": -3.18}, "agreement": "The 4 functionals agree on the sign. They span 0.60 eV, or 19% of r²SCAN+rVV10's value.", "the_same_from_half_of_Al2Cl6_eV": {"r²SCAN+rVV10": -2.38, "rev-vdW-DF2": -2.09, "RPBE-D3": -2.01, "HSE06-D3": -2.46}, "log10_of_the_desorption_rate_per_s": {"about": "Only an estimate, which takes the binding energy for the barrier. Its prefactor of 1e16 per second is assumed, and could be off by two or three powers of ten. Each 0.1 eV of error in the energy is about another, and r²SCAN+rVV10 mostly binds too strongly, so the true rate is probably higher, and may lie outside the range. A reaction may come first.", "150 °C": {"r²SCAN+rVV10": -21, "range_over_the_functionals": [-22, -15]}, "300 °C": {"r²SCAN+rVV10": -11, "range_over_the_functionals": [-12, -7]}}, "in_r²SCAN+rVV10": {"geometry": {"about": "A bond here is a distance within 0.4 Å of the sum of two covalent radii, or 0.3 Å with H.", "binding": "Its Al is bonded to 1 O of the surface; 2 of its Cl are each bonded to 1 Ni of the surface.", "bonds_to_the_surface": {"adsorbate Al (which had bonds to 3 Cl) to surface O (which had bonds to 5 Ni)": {"ang": [1.78], "bond_index_ICOBI": [0.6]}, "adsorbate Cl (which had bonds to 1 Al) to surface Ni (which had bonds to 5 O)": {"ang": [2.45, 2.62], "bond_index_ICOBI": [0.19, 0.14]}}, "height_of_its_lowest_Al_over_the_outermost_Ni_and_O_ang": 2.02, "its_most_changed_bonds_free_and_adsorbed_ang": {"Al–Cl": [[2.066, 2.157], [2.066, 2.144], [2.066, 2.138]]}, "angles_free_and_adsorbed_deg": {"at its bonded Al": [[120.0, 120.0, 120.0], [106.7, 107.4, 123.3]]}, "largest_move_in_the_slab_but_for_H_ang": {"O": 0.27}, "shortest_distance_to_its_periodic_images_ang": 8.38}, "parts_of_the_energy_eV": {"straining_the_slab": 0.55, "straining_the_adsorbate": 0.76, "joining_the_two_in_those_shapes": -4.4}, "rVV10's_term_within_the_whole_eV": -0.47, "bader_charges_e": {"net_on_the_adsorbate's_atoms": 0.12, "at_its_closest_bonds_before_and_after": {"adsorbate Al (which had bonds to 3 Cl)": [2.44, 2.5], "surface O (which had bonds to 5 Ni)": [-1.25, -1.48], "adsorbate Cl (which had bonds to 1 Al)": [-0.81, -0.78], "surface Ni (which had bonds to 5 O)": [1.25, 1.22]}}, "dipole_of_the_free_adsorbate_debye": 0.0, "shift_of_the_vacuum_level_on_adsorption_eV": 0.59, "moments_muB": {"free_adsorbate": 0.0, "clean_slab": 0.0, "slab_with_the_adsorbate": 0.0, "of_which_on_the_adsorbate_by_hirshfeld": 0.03, "sum_of_the_slab's_atoms'_sizes_clean_and_covered": [77.9, 78.0]}, "vibrations": {"about": "Harmonic and unscaled. The slab is fixed but for atoms bonded to the adsorbate (unless 6.5 or more times as heavy as their partner), so some modes are partly the slab's. The zero-point change is with all of it fixed. The adsorbed list has only modes with over 12% of their kinetic energy on the adsorbate, so it may lack the Al–O stretching against the surface, in which mostly the slab's lighter atom moves. Modes against the surface are rough, and those under 100 cm⁻¹ aren't listed.", "free_per_cm": [626, 624, 385, 200, 146, 145], "adsorbed_per_cm": [683, 533, 488, 388, 260, 220, 212, 156, 149, 137, 120, 106], "change_of_zero_point_energy_on_adsorption_eV": 0.04}, "structure": {"about": "In Å, from the slab's nearest atom, with z along the outward normal.", "cell_ang": [[11.737, 0.0, 0.0], [0.0, 11.737, 0.0], [0.0, 0.0, 25.0]], "adsorbate": ["Al 0.20 0.19 1.75", "Cl 1.02 -1.69 2.38", "Cl 1.68 1.70 2.22", "Cl -1.69 0.93 2.42"], "nearest_atoms_of_the_slab": ["O 0.00 0.00 0.00", "Ni 1.56 1.56 -0.22", "Ni 1.51 -1.55 -0.19", "Ni -1.55 1.50 -0.20", "O 2.98 2.98 -0.33", "O -0.03 -2.95 -0.31", "O -2.96 -0.03 -0.31", "Ni -1.54 -1.53 -0.28", "O -0.02 2.94 -0.29", "O 2.95 -0.02 -0.28", "O 2.94 -2.97 -0.29", "O -2.96 2.94 -0.28", "Ni 1.46 4.41 -0.28", "Ni 4.41 1.46 -0.28", "Ni 1.45 -4.42 -0.28", "Ni -4.42 1.46 -0.28"]}}, "orbital_levels_from_the_vacuum_eV": {"about": "A thin slab's edges differ from a thick crystal's, and may be those of either face. An empty level within 1.2 eV of the vacuum is left out.", "r²SCAN+rVV10": {"clean_slab_over_the_whole_zone": {"highest_filled": -4.78, "lowest_empty": -2.9}, "free_adsorbate": {"highest_filled": -8.32, "lowest_empty": -1.8}, "with_the_adsorbate_on_the_mesh": {"highest_filled": -5.33, "lowest_empty": -3.54, "shares_of_those_on_the_adsorbate": [0.0, 0.02]}}, "HSE06": {"clean_slab_over_the_whole_zone": {"highest_filled": -5.59, "lowest_empty": -2.0}, "free_adsorbate": {"highest_filled": -9.01, "lowest_empty": -1.85}, "with_the_adsorbate_on_the_mesh": {"highest_filled": -6.26, "lowest_empty": -2.61, "shares_of_those_on_the_adsorbate": [0.0, 0.03]}}}, "runs_below": "They are those on the slab with its adsorbate, and any that ran out of memory. The references' had like inputs, and are left out with their warnings. The first steps were stopped after six on purpose, which the DFT code can call a failure.", "run_times": ["relaxations with a learned potential, and not DFT (100 atoms): 15 s on one shared H100.", "search for poses with the learned potential PET-MAD-S 1.6.0 and D3 (100 atoms): 1,291 s on 16 vCPUs (AMD EPYC).", "search for poses with the learned potential PET-OMat-S 1.0.0 and D3 (100 atoms): 399 s on 16 vCPUs (Intel Xeon).", "r²SCAN+rVV10 first steps from several poses in the DFT code, 3 runs (100 atoms): 450 to 956 s each on 8 vCPUs (AMD EPYC).", "r²SCAN+rVV10 relaxation, 2 runs (100 atoms): 107 to 255 s each on 8 vCPUs (AMD EPYC).", "r²SCAN+rVV10 forces at displaced structures, for vibrations, in the DFT code (100 atoms): 3,681 s on 8 vCPUs (AMD EPYC).", "r²SCAN+rVV10 single point, 2 runs (100 atoms): 428 to 629 s each on 8 vCPUs (AMD EPYC).", "rev-vdW-DF2 and RPBE single points (100 atoms): 559 s on 8 vCPUs (AMD EPYC).", "HSE06 single point (100 atoms): 29 s on one H200."]}